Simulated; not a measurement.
{"formula": "Sr2YTaO6", "space_group": "P2_1/c", "property": "point defect", "of": {"defect": "Ti on Ta's site"}, "method": {"name": "r²SCAN supercell at one k-point, searched from several starting structures in PBEsol, relaxed in VASP, given its energies by single points in our DFT code, corrected for its size, and set against HSE06's band edges", "program": "VASP 6.6.1 for the supercells' structures, with our DFT code for their energies, our DFT code for the band edges and the permittivity, and pydefect 0.10.1 for the correction", "known_error": "Twenty-four acceptors' levels were 0.26 eV from measured ones on average, and mostly too deep, and localised holes were up to 0.8 eV too deep; formation energies were 0.5 eV off for Schottky and Frenkel pairs, nearly all in halides, and a like calculation of neutral oxygen vacancies was 0.8 eV off. All those tests but the oxygen vacancies' had VASP's energies for the supercells, and not our DFT code's. The cells weren't relaxed again in our DFT code, which would usually change the energies only slightly. A capture's relaxation and emission peak are more sensitive to that."}, "notes": ["Charges from +3 to −2 were calculated, in a supercell of 80 atoms whose images lie 11.6 Å apart. There, at one mean-value k-point, away from Γ, VASP relaxed 18 defect structures with PBEsol, and then, with r²SCAN, the best at each charge that the defect held. A relaxation stops, often at its first step in the second functional, once it is predicted to gain under 4 meV more in the first or 8 meV in the second, and that gain is counted. One that runs out of steps may have up to 50 meV left. The size correction (after Kumagai and Oba) uses a static permittivity of 24 to 29 by axis.", "The remaining notes are on the crystal's structure and ground state.", "In a wide-gap oxide of Ti, V, Nb, Ta, Mo or W, the gap in r²SCAN is typically 0 to 15% below the measured edge of absorption, by our tests."], "caution": "Some of these results are doubtful; see the notes after them.", "structure": {"cell": {"a": 5.808, "b": 5.883, "c": 10.069, "beta": 125.03}, "sites": [["Sr", "4e", 0.258, 0.0362, 0.7497], ["Y", "2a", 0, 0, 0], ["Ta", "2d", 0.5, 0, 0.5], ["O", "4e", 0.1848, 0.0237, 0.2655], ["O", "4e", 0.2678, 0.6973, 0.041], ["O", "4e", 0.3502, 0.226, 0.0447]], "relaxed_in": "r²SCAN", "starting_structure": "a measured one from the Crystallography Open Database"}, "values": {"host_band_gap_eV": 5.47, "stable_charges": [1, 0, -1, -2], "further_charges_may_be_stable": true, "transition_levels": [{"charges": "+1/0", "above_valence_band_eV": null, "below_conduction_band_eV": null}, {"charges": "0/-1", "above_valence_band_eV": 1.26, "below_conduction_band_eV": 4.21, "kind": "hole localised at the defect"}, {"charges": "-1/-2", "above_valence_band_eV": 5.25, "below_conduction_band_eV": 0.22}], "formation_energy_with_fermi_level_at_valence_band_top_eV": {"+1": null, "0": 1.57, "-1": 2.83, "-2": 8.08}, "formation_energy_with_fermi_level_in_mid_gap_eV": 0.09, "growth_for_these_energies": {"favours_the_defect": "most", "chemical_potentials_from_elements_at_0_K_eV": {"Ti": -9.01, "Ta": -10.06}, "in_equilibrium_with": ["O₂ gas at 1000 K and 1 bar", "solid Y₂O₃ from the Materials Project", "solid Sr₂TiO₄ from the Materials Project"]}, "unpaired_electrons": {"+1": null, "0": 1, "-1": 0, "-2": 1}, "capture_of_a_carrier": {"charge_before": 0, "captures": "electron", "zero_phonon_line_eV": 4.21, "relaxation_energy_eV": 1.25, "mean_phonon_energy_meV": 55, "huang_rhys_factor": 22.5, "classical_barrier_to_nonradiative_capture_eV": 1.76, "emission_peak_if_radiative_eV": 2.96, "emission_width_at_300_K_eV": 0.7}}, "ground_state": {"method": "r²SCAN", "program": "our DFT code", "energy_above_hull_meV_per_atom": 0, "magnetic_order": "none"}, "notes_on_the_results": {"notes": ["Aligned by the mean electrostatic potential, HSE06's valence-band top lies 0.76 eV below r²SCAN's, and its conduction-band bottom 0.29 eV above r²SCAN's, whose gap is 4.42 eV with the supercell's settings. These values leave out spin–orbit coupling, which narrows the ground state's gap by 0.05 eV. Unless it is said below, a deep level stays put while those edges move, so its depth changes by that edge's shift.", "The formation energies and levels are from single points in our DFT code with r²SCAN, at the same k-point, on the structures that VASP relaxed: the perfect cell's and the defect's at charges of +3, +2, +1, 0, −1 and −2, and also as the trapped hole distorts it. The elements' energies are our DFT code's too, as the chemical potentials are. The structures, the spins, the orbitals that decide which states count and the relaxation that follows a capture are VASP's. So are r²SCAN's own gap and band edges above, and the energy by which the perfect crystal traps a carrier, which therefore compares only roughly with the energies here.", "The level (+1/0) isn't settled, since if the localised hole comes out too deep, it comes out too near the valence band. At the level (0/−1) the hole is localised on a pair of O that were 2.83 Å apart. Its energy is taken from the orbital that it empties, in the distorted cell with that orbital filled, since r²SCAN would spread it out, and moves with the valence-band top from r²SCAN to HSE06.", "At a charge of −1, it has 6 O at 1.99 Å, where Ta had 6 O at 2.00 Å. At a charge of −2, with one unpaired electron and 73% of the atoms' spin on one Ti, it has 6 O at 2.04 Å, where Ta had 6 O at 2.00 Å. At a charge of +1, it has 6 O at 1.84 to 2.11 Å, where Ta had 6 O at 2.00 Å, and 2 O atoms have moved 0.7 to 0.8 Å off their sites, and two O have formed a bond of 1.52 Å. At a charge of 0 the defect has the localised hole. It is shared by two O, which close from 2.83 to 2.46 Å and hold 44% and 38% of its orbital.", "At a charge of 0 the defect can capture an electron from the conduction-band bottom, which frees 4.21 eV. The atoms then move, by 2.8 amu^½ Å in mass-weighted distance, and give 1.25 eV to phonons, so the emission peaks at 2.96 eV. Of that relaxation, 0.38 eV is the correction for the cell's size, mostly for the ions' polarisation beyond it. The motion and its forces are only those within the cell. By the forces that set off that motion, the phonons' mean energy is 55 meV, and so the Huang–Rhys factor is 23. That makes the band 0.62 eV wide at half its height in the cold, and 0.70 eV at 300 K. The two states' parabolas cross 1.8 eV up, which is the classical barrier to capture without light. Any error in HSE06's gap passes into these energies. Stiff modes rule the phonons' mean energy, so the Huang–Rhys factor is a lower bound. This isn't the light of a transition within Ti's own d or f shells, which wasn't calculated. The electron is taken from its band's edge, though by this method it first traps itself in this crystal, by 0.22 eV, which would lower the zero-phonon line by as much. In our tests in GaN, this method's emission peaks were 0.15 to 0.9 eV too low.", "Where Ti has a partly filled d or f shell, its levels are less sure, since r²SCAN misplaces such a shell. That near the conduction-band bottom, and at so high a charge, (−1/−2) may not lie in the gap at all, given the error of the correction for the cell's size.", "A state at a charge of +2 isn't counted, since this method can't put a further, loosely held hole on the same footing as the trapped first one.", "By this method a hole also traps itself in the perfect crystal, by 0.72 eV, so no more than the rest of its depth binds it to the defect.", "O₂ is taken as no richer than at 1000 K and 1 bar, and all else is at 0 K. With the Fermi level less than 2.65 eV below the conduction-band bottom its energy is below zero, so it would form until it had pushed the Fermi level back.", "The level (−1/−2) lies inside r²SCAN's own conduction band, and would leave the gap if it moved with that edge to HSE06's. By this method, the last electron at a charge of −2 is bound hardly more deeply, if at all, than one that traps itself in the perfect crystal, which gains 0.22 eV with its self-interaction avoided. So it may belong or pass to the host, and that charge may not be stable. The charge 0 is stable by only 0.11 eV, which is within this method's error, so it may not be stable at all. This Ti has no valence electron left to give once the defect's charge is −1, so at +1 the further holes are on the host's atoms. Only the nearest neighbours are listed, so longer bonds may be left out. In such a compound of Ta, HSE06's gap may be too wide as well as too narrow, and the levels' depths err with it. The edges' error also passes into the formation energies of charged states, and of those with a shallow or localised carrier.", "With two or more holes, this defect may have a lower structure than the search found, since two O atoms can then bond, and not every pair was tried. So the values that this is likeliest to change aren't given, and the others are for the structures that were found."]}, "run_times": {"this_property": ["Our DFT code, r²SCAN single point, 9 runs: from 21 s (20 atoms, 36 k-points) to 73 s (80 atoms, 1 k-point, spin-polarised, charged cell) on 4 vCPUs (Intel Xeon), summing to 6.6 min.", "Our DFT code, HSE06 single point with band energies (20 atoms, 24 k-points, bands at 4 k-points): 85 s on 16 vCPUs (AMD EPYC).", "Our DFT code, r²SCAN single point with band energies, 2 runs (20 atoms, 64 k-points): 21 s (bands at 14 k-points) and 37 s (bands at 4 k-points) on 4 vCPUs (Intel Xeon).", "Our DFT code, r²SCAN DFPT Γ-point phonons, permittivity and Born charges with their ground state (20 atoms, 36 k-points, further k-points of its own for the field's response): 33 s on 16 vCPUs (AMD EPYC).", "pydefect, finite-size charge corrections, 28 runs: 1 to 3 s each on 4 vCPUs (AMD EPYC), summing to 59 s.", "Its runs, timed or not, include those on the perfect crystal, and any on an element, but not those behind its hull of competing phases."]}}